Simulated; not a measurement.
{"formula": "BaZr0.25Nb0.75O3", "space_group": "Pm-3m", "property": "random alloy", "of": {"alloy": "BaZr1-xNbxO3", "x": 0.75}, "method": {"name": "r²SCAN on a special quasirandom cell of 80 atoms, at 0 K and without the entropy of mixing", "program": "The DFT code, and icet 4.0 for the arrangement", "known_error": "We have no test on such alloys, and in our tests on eight alloys of two metals, the mixing energy missed the measured or fitted one by 17 meV per atom on average, and by 48 in Cu–Au."}, "notes": ["Those differ slightly, which adds to the error of any difference between the runs, and can by itself fail a check.", "In our tests two codes' mixing energies differed by up to 1.3 meV per atom, which here would be 0.03 eV in the interaction parameter.", "The cell holds only 4 Zr atoms, so it is a rough stand-in for a random alloy.", "The distances are means over each shared site's 6 nearest atoms.", "The formation energy is relative to bcc Ba, bcc Nb, ω-Zr (lower in r²SCAN than its usual form) and O₂ molecules.", "Our list of phases has no other structure of this formula, so none was compared."], "caution": "Some of these results are doubtful; see the notes after them.", "values": {"mixing_energy_meV_per_atom": 7.4, "interaction_parameter_eV_per_shared_site": 0.197, "formation_energy_eV_per_atom": -3.228, "net_spin_moment_μB_per_atom": 0.01, "density_g_per_cm3": 6.57, "volume_Å3_per_atom": 14.05, "volume_above_vegards_law_percent": 0.0, "mean_nearest_neighbour_distances_Å": {"Zr–O": 2.1, "Nb–O": 2.05}}, "structure": {"cell": {"a": 4.126}, "sites": [["Ba", "1a", 0, 0, 0], [{"Zr": 0.25, "Nb": 0.75}, "1b", 0.5, 0.5, 0.5], ["O", "3c", 0, 0.5, 0.5]], "relaxed_in": "r²SCAN", "starting_structure": "one between the relaxed BaZrO3 and BaNbO3, both begun in the structure of BaZrO3, which is a measured one from the Crystallography Open Database"}, "ground_state": {"method": "r²SCAN", "program": "dft", "energy_above_hull_meV_per_atom": 7}, "notes_on_the_results": {"notes": ["The cell has no gap in r²SCAN, so HSE06 wasn't run.", "The mixing energy takes the end members on their usual meshes, and would be 8.6 meV per atom with them on the cell's own k-points. In our tests on small cells of metals, the k-points left errors of up to 4 meV per atom in the mixing energy.", "Neither end member was found to have moments, and the cell was started with parallel spins on Nb. Another cell, which was started without spin, gave a mixing energy of 7.5 meV per atom, at x = 0.75. No other start was tried, so a lower state may exist.", "The structure is the supercell's average, in BaZrO3's symmetry, and the atoms lie up to 0.06 Å from its sites. A learned potential took the relaxation's first steps, and DFT finished it."]}, "run_times": {"this_property": ["r²SCAN single point, 13 runs: from 3 s (5 atoms, 500 k-points) to 10 s (5 atoms, 128 k-points, spin-polarised) on 4 vCPUs, summing to 77 s.", "r²SCAN single point (80 atoms, 108 k-points): 5.0 min on 16 vCPUs (AMD EPYC).", "r²SCAN single point, 2 runs (80 atoms, 108 k-points, spin-polarised): 7.5 to 7.6 min each on 32 vCPUs (AMD EPYC).", "r²SCAN relaxation, 2 runs (5 atoms, 4 steps): 3 s (128 k-points) and 5 s (9×9×9 k-mesh) on 4 vCPUs (AMD EPYC).", "r²SCAN relaxation (80 atoms, 60 k-points, 5 steps): 17 min on 16 vCPUs (Intel Xeon).", "r²SCAN single point with band energies, 3 runs (5 atoms): from 2 s (128 k-points, bands at 4 k-points) to 9 s (128 k-points, bands at 49 k-points) on 4 vCPUs, summing to 18 s.", "The learned potential PET-MAD, first guess at the structure, which DFT may not use (5 atoms): 10 s on 4 vCPUs (AMD EPYC).", "The learned potential PET-OMat, relaxations of the shaken end members, with the choice of their supercell (80 atoms): 22 s on 4 vCPUs (AMD EPYC).", "icet and the learned potential PET-OMat, search for a special quasirandom structure, and its relaxation to start DFT from (80 atoms): 21 s on 4 vCPUs (AMD EPYC).", "r²SCAN relaxation (80 atoms, 60 k-points, spin-polarised, 7 steps): 2.7 h on 16 vCPUs (AMD EPYC).", "Together these used 58 vCPU-hours.", "Its runs, timed or not, include those on its pure end members."]}}